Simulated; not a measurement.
{"formula": "KCO2N6", "space_group": "P-1", "property": "Bader charges", "method": {"name": "r²SCAN, with Bader's analysis of the density", "program": "our DFT code", "known_error": "In our tests on over 100 crystals, our DFT code's and VASP's mean charges of an element differed by 0.01 e in the median, and by about 0.3 e at most, in perchlorates, where our DFT code's match a calculation with all the electrons."}, "notes": ["Sites are numbered by element in the order of the structure's list, and are given only where an element's atoms differ by 0.05 e or more.", "A Bader charge is not an oxidation state: in a salt it's usually smaller, and in an alloy it also counts how the atoms share the space.", "Our own script averages the atoms' charges, and gives any maximum of the density on a bond between two like atoms of a non-metal or metalloid to those atoms.", "The remaining notes are on the crystal's structure and ground state.", "The gap in r²SCAN is typically 20 to 30% too narrow, by our tests."], "values": {"mean_charges_e": {"K": 0.9, "C": 1.08, "O": -0.57, "N": -0.14}, "charges_of_unlike_sites_e": {"N1": -0.09, "N2": -0.14, "N3": -0.09, "N4": -0.48, "N5": -0.67, "N6": 0.63}, "mean_basin_volumes_Å3": {"K": 20.4, "C": 6.9, "O": 15.9, "N": 11.6}}, "structure": {"cell": {"a": 5.147, "b": 6.849, "c": 8.458, "alpha": 67.54, "beta": 86.07, "gamma": 71.05}, "sites": [["K", "2i", 0.0785, 0.2869, 0.3423], ["C", "2i", 0.4343, 0.9216, 0.0014], ["O", "2i", 0.3265, 0.3409, 0.6338], ["O", "2i", 0.3961, 0.8049, 0.5275], ["N", "2i", 0.1921, 0.6953, 0.0862], ["N", "2i", 0.223, 0.8598, 0.2814], ["N", "2i", 0.2703, 0.7138, 0.9338], ["N", "2i", 0.2941, 0.8243, 0.1325], ["N", "2i", 0.423, 0.8505, 0.8777], ["N", "2i", 0.4422, 0.7683, 0.3925]], "relaxed_in": "r²SCAN", "starting_structure": "a calculated one from the Materials Cloud three-dimensional crystals database, as copied in the data set Massive Atomic Diversity"}, "ground_state": {"method": "r²SCAN", "program": "our DFT code", "energy_above_hull_meV_per_atom": 694, "magnetic_order": "none"}, "run_times": {"this_property": ["Our DFT code, r²SCAN single point with Bader charges (20 atoms, 160 k-points): 11 s on 16 vCPUs (Intel Xeon)."]}}